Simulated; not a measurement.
{"series": "On the (111) face of a fluorite difluoride, a metal atom takes 1 OCH₃ in exchange for the surface's halide", "what_changes": "the compound", "about": "These values are gathered from the members' own records, and the series may have further members that aren't given here. A pair of members is compared in the methods that have both. The methods disagree on it if two put it in opposite orders, each by more than any stated margin, and it's otherwise too close to tell if one is within that margin. Signs are counted likewise. A percentage is null where the mean size is within the margin. Agreement between methods doesn't show that they're right.", "quantities": [{"quantity": "the energy to take up the last ligand from its acid, in eV", "methods_and_checks": ["A model of a step in thermal atomic layer etching. Materials and reagents are varied systematically, so this pair needn't be a known or workable etch. Each value is the energy of its equation's right side less the left, so a large positive one is a very unfavourable step. What isn't in square brackets is a gas. Each gas is the one written molecule, though some would condense or form dimers, as those of Al and Ga do strongly. Plane-wave PAW DFT, with no zero-point terms. Learned potentials proposed the structures, r²SCAN+rVV10 converged them, and any other method is a single point on those. RPBE has no dispersion term, so can put a state that dispersion binds, as it does a large adsorbed molecule, far too high. This sort missed our check against the temperatures at which chlorosilanes and TiCl₄ begin to etch fluoride powders, which tests only an order. Over 17 cases, the energy of an atom's whole removal from one flat face in r²SCAN+rVV10 put 28 of 38 like pairs (74%) in the measured order, where the mark was 75% and chance gives 50%. Those cases rest on seven slabs, and no other ligand or sort of surface was tested. With two or more ligands on the atom, one search alone can miss a far lower form. "], "members": [{"member": "BaF₂", "note": "[surface] + CH₃OH → [Ba with 1 OCH₃] + HF.", "r²SCAN+rVV10": 0.91, "HSE06-D3(BJ)": 0.81, "rev-vdW-DF2": 0.86, "RPBE": 1.02, "ωB97M-V": 0.9}, {"member": "CaF₂", "note": "[surface] + CH₃OH → [Ca with 1 OCH₃] + HF.", "r²SCAN+rVV10": 0.82, "HSE06-D3(BJ)": 0.7, "rev-vdW-DF2": 0.75, "RPBE": 0.89, "ωB97M-V": 0.8}, {"member": "CdF₂", "note": "[surface] + CH₃OH → [Cd with 1 OCH₃] + HF. By a learned potential, the surface with 1 OCH₃ on its Cd atom and 1 F fewer is metastable by about 0.7 eV.", "r²SCAN+rVV10": 0.3, "HSE06-D3(BJ)": 0.24, "rev-vdW-DF2": 0.2, "RPBE": 0.44, "ωB97M-V": 0.3}, {"member": "PbF₂", "note": "[surface] + CH₃OH → [Pb with 1 OCH₃] + HF. With 1 OCH₃, 1 of the surface's own F has gone to a new site, and that state's energy includes this, on which the methods can differ much. With a first anionic ligand this site rebuilds locally, which in three cases gained only 0.1 to 0.2 eV in r²SCAN+rVV10. The other methods probably differ mostly over that, and not over the exchange. The vacancy rebuilds likewise. The whole face can rebuild to a lower form. Its own record lists a doubt.", "r²SCAN+rVV10": 0.52, "HSE06-D3(BJ)": 0.85, "rev-vdW-DF2": 1.09, "RPBE": 1.9, "ωB97M-V": 0.57}, {"member": "SrF₂", "note": "[surface] + CH₃OH → [Sr with 1 OCH₃] + HF.", "r²SCAN+rVV10": 0.89, "HSE06-D3(BJ)": 0.79, "rev-vdW-DF2": 0.84, "RPBE": 1.0, "ωB97M-V": 0.88}], "agreement": {"margin": 0.03, "all methods but RPBE": {"on_each_member's_sign": {"agree": 5, "disagree": 0}, "on_each_pair's_order": {"agree": 6, "disagree": 3, "too_close_to_tell": 1}}, "all methods": {"on_each_member's_sign": {"agree": 5, "disagree": 0}, "on_each_pair's_order": {"agree": 6, "disagree": 3, "too_close_to_tell": 1}}, "HSE06-D3(BJ) against r²SCAN+rVV10": {"on_each_member's_sign": {"agree": 5, "disagree": 0}, "on_each_pair's_order": {"agree": 6, "disagree": 3, "too_close_to_tell": 1}, "mean_difference": -0.01, "mean_absolute_difference_as_percent_of_the_mean_size": 20.6, "mean_absolute_difference_in_changes_between_members_as_percent_of_their_mean_size": 59.1}, "rev-vdW-DF2 against r²SCAN+rVV10": {"on_each_member's_sign": {"agree": 5, "disagree": 0}, "on_each_pair's_order": {"agree": 6, "disagree": 3, "too_close_to_tell": 1}, "mean_difference": 0.06, "mean_absolute_difference_as_percent_of_the_mean_size": 24.4, "mean_absolute_difference_in_changes_between_members_as_percent_of_their_mean_size": 85.5}, "ωB97M-V against r²SCAN+rVV10": {"on_each_member's_sign": {"agree": 5, "disagree": 0}, "on_each_pair's_order": {"agree": 9, "disagree": 0, "too_close_to_tell": 1}, "mean_difference": 0.002, "mean_absolute_difference_as_percent_of_the_mean_size": 2.6, "mean_absolute_difference_in_changes_between_members_as_percent_of_their_mean_size": 9.4}, "RPBE against r²SCAN+rVV10": {"on_each_member's_sign": {"agree": 5, "disagree": 0}, "on_each_pair's_order": {"agree": 6, "disagree": 3, "too_close_to_tell": 1}, "mean_difference": 0.362, "mean_absolute_difference_as_percent_of_the_mean_size": 52.6, "mean_absolute_difference_in_changes_between_members_as_percent_of_their_mean_size": 166.7}}}, {"quantity": "the energy for the atom to leave with its ligands, in eV", "methods_and_checks": ["A model of a step in thermal atomic layer etching. Materials and reagents are varied systematically, so this pair needn't be a known or workable etch. Each value is the energy of its equation's right side less the left, so a large positive one is a very unfavourable step. What isn't in square brackets is a gas. Each gas is the one written molecule, though some would condense or form dimers, as those of Al and Ga do strongly. Plane-wave PAW DFT, with no zero-point terms. Learned potentials proposed the structures, r²SCAN+rVV10 converged them, and any other method is a single point on those. RPBE has no dispersion term, so can put a state that dispersion binds, as it does a large adsorbed molecule, far too high. This sort missed our check against the temperatures at which chlorosilanes and TiCl₄ begin to etch fluoride powders, which tests only an order. Over 17 cases, the energy of an atom's whole removal from one flat face in r²SCAN+rVV10 put 28 of 38 like pairs (74%) in the measured order, where the mark was 75% and chance gives 50%. Those cases rest on seven slabs, and no other ligand or sort of surface was tested. With two or more ligands on the atom, one search alone can miss a far lower form. "], "members": [{"member": "BaF₂", "note": "[Ba with 1 OCH₃] → [vacancy] + BaF(OCH₃).", "r²SCAN+rVV10": 5.84, "HSE06-D3(BJ)": 5.78, "rev-vdW-DF2": 5.37, "RPBE": 4.04, "ωB97M-V": 6.04}, {"member": "CaF₂", "note": "[Ca with 1 OCH₃] → [vacancy] + CaF(OCH₃).", "r²SCAN+rVV10": 6.39, "HSE06-D3(BJ)": 6.38, "rev-vdW-DF2": 5.81, "RPBE": 4.54, "ωB97M-V": 6.51}, {"member": "CdF₂", "note": "[Cd with 1 OCH₃] → [vacancy] + CdF(OCH₃). By a learned potential, the surface with 1 OCH₃ on its Cd atom and 1 F fewer is metastable by about 0.7 eV.", "r²SCAN+rVV10": 4.88, "HSE06-D3(BJ)": 4.36, "rev-vdW-DF2": 3.93, "RPBE": 2.39, "ωB97M-V": 4.85}, {"member": "PbF₂", "note": "[Pb with 1 OCH₃] → [vacancy] + PbF(OCH₃). With 1 OCH₃, 1 of the surface's own F has gone to a new site, and that state's energy includes this, on which the methods can differ much. With a first anionic ligand this site rebuilds locally, which in three cases gained only 0.1 to 0.2 eV in r²SCAN+rVV10. The other methods probably differ mostly over that, and not over the exchange. The vacancy rebuilds likewise. The whole face can rebuild to a lower form. Its own record lists a doubt.", "r²SCAN+rVV10": 2.76, "HSE06-D3(BJ)": 2.79, "rev-vdW-DF2": 2.62, "RPBE": 1.52, "ωB97M-V": 2.78}, {"member": "SrF₂", "note": "[Sr with 1 OCH₃] → [vacancy] + SrF(OCH₃).", "r²SCAN+rVV10": 6.61, "HSE06-D3(BJ)": 6.54, "rev-vdW-DF2": 6.07, "RPBE": 4.78, "ωB97M-V": 6.7}], "agreement": {"margin": 0.03, "all methods but RPBE": {"on_each_member's_sign": {"agree": 5, "disagree": 0}, "on_each_pair's_order": {"agree": 10, "disagree": 0}}, "all methods": {"on_each_member's_sign": {"agree": 5, "disagree": 0}, "on_each_pair's_order": {"agree": 10, "disagree": 0}}, "HSE06-D3(BJ) against r²SCAN+rVV10": {"on_each_member's_sign": {"agree": 5, "disagree": 0}, "on_each_pair's_order": {"agree": 10, "disagree": 0}, "mean_difference": -0.126, "mean_absolute_difference_as_percent_of_the_mean_size": 2.6, "mean_absolute_difference_in_changes_between_members_as_percent_of_their_mean_size": 12.6}, "rev-vdW-DF2 against r²SCAN+rVV10": {"on_each_member's_sign": {"agree": 5, "disagree": 0}, "on_each_pair's_order": {"agree": 10, "disagree": 0}, "mean_difference": -0.536, "mean_absolute_difference_as_percent_of_the_mean_size": 10.1, "mean_absolute_difference_in_changes_between_members_as_percent_of_their_mean_size": 18.8}, "ωB97M-V against r²SCAN+rVV10": {"on_each_member's_sign": {"agree": 5, "disagree": 0}, "on_each_pair's_order": {"agree": 10, "disagree": 0}, "mean_difference": 0.08, "mean_absolute_difference_as_percent_of_the_mean_size": 1.7, "mean_absolute_difference_in_changes_between_members_as_percent_of_their_mean_size": 6.1}, "RPBE against r²SCAN+rVV10": {"on_each_member's_sign": {"agree": 5, "disagree": 0}, "on_each_pair's_order": {"agree": 10, "disagree": 0}, "mean_difference": -1.84, "mean_absolute_difference_as_percent_of_the_mean_size": 34.8, "mean_absolute_difference_in_changes_between_members_as_percent_of_their_mean_size": 27.7}}}, {"quantity": "the energy of the whole removal from this site, in eV", "methods_and_checks": ["A model of a step in thermal atomic layer etching. Materials and reagents are varied systematically, so this pair needn't be a known or workable etch. Each value is the energy of its equation's right side less the left, so a large positive one is a very unfavourable step. What isn't in square brackets is a gas. Each gas is the one written molecule, though some would condense or form dimers, as those of Al and Ga do strongly. Plane-wave PAW DFT, with no zero-point terms. Learned potentials proposed the structures, r²SCAN+rVV10 converged them, and any other method is a single point on those. RPBE has no dispersion term, so can put a state that dispersion binds, as it does a large adsorbed molecule, far too high. This sort missed our check against the temperatures at which chlorosilanes and TiCl₄ begin to etch fluoride powders, which tests only an order. Over 17 cases, the energy of an atom's whole removal from one flat face in r²SCAN+rVV10 put 28 of 38 like pairs (74%) in the measured order, where the mark was 75% and chance gives 50%. Those cases rest on seven slabs, and no other ligand or sort of surface was tested. With two or more ligands on the atom, one search alone can miss a far lower form. "], "members": [{"member": "BaF₂", "note": "[surface] + CH₃OH → [vacancy] + BaF(OCH₃) + HF.", "r²SCAN+rVV10": 6.75, "HSE06-D3(BJ)": 6.59, "rev-vdW-DF2": 6.23, "RPBE": 5.06, "ωB97M-V": 6.94}, {"member": "CaF₂", "note": "[surface] + CH₃OH → [vacancy] + CaF(OCH₃) + HF.", "r²SCAN+rVV10": 7.22, "HSE06-D3(BJ)": 7.09, "rev-vdW-DF2": 6.57, "RPBE": 5.43, "ωB97M-V": 7.31}, {"member": "CdF₂", "note": "[surface] + CH₃OH → [vacancy] + CdF(OCH₃) + HF.", "r²SCAN+rVV10": 5.18, "HSE06-D3(BJ)": 4.6, "rev-vdW-DF2": 4.13, "RPBE": 2.83, "ωB97M-V": 5.16}, {"member": "PbF₂", "note": "[surface] + CH₃OH → [vacancy] + PbF(OCH₃) + HF. With a first anionic ligand this site rebuilds locally, which in three cases gained only 0.1 to 0.2 eV in r²SCAN+rVV10. The other methods probably differ mostly over that, and not over the exchange. The vacancy rebuilds likewise. The whole face can rebuild to a lower form. Its own record lists a doubt.", "r²SCAN+rVV10": 3.28, "HSE06-D3(BJ)": 3.63, "rev-vdW-DF2": 3.71, "RPBE": 3.42, "ωB97M-V": 3.35}, {"member": "SrF₂", "note": "[surface] + CH₃OH → [vacancy] + SrF(OCH₃) + HF.", "r²SCAN+rVV10": 7.51, "HSE06-D3(BJ)": 7.33, "rev-vdW-DF2": 6.91, "RPBE": 5.78, "ωB97M-V": 7.58}], "agreement": {"margin": 0.03, "all methods but RPBE": {"on_each_member's_sign": {"agree": 5, "disagree": 0}, "on_each_pair's_order": {"agree": 10, "disagree": 0}}, "all methods": {"on_each_member's_sign": {"agree": 5, "disagree": 0}, "on_each_pair's_order": {"agree": 9, "disagree": 1}}, "HSE06-D3(BJ) against r²SCAN+rVV10": {"on_each_member's_sign": {"agree": 5, "disagree": 0}, "on_each_pair's_order": {"agree": 10, "disagree": 0}, "mean_difference": -0.14, "mean_absolute_difference_as_percent_of_the_mean_size": 4.7, "mean_absolute_difference_in_changes_between_members_as_percent_of_their_mean_size": 18.2}, "rev-vdW-DF2 against r²SCAN+rVV10": {"on_each_member's_sign": {"agree": 5, "disagree": 0}, "on_each_pair's_order": {"agree": 10, "disagree": 0}, "mean_difference": -0.478, "mean_absolute_difference_as_percent_of_the_mean_size": 10.9, "mean_absolute_difference_in_changes_between_members_as_percent_of_their_mean_size": 29.4}, "ωB97M-V against r²SCAN+rVV10": {"on_each_member's_sign": {"agree": 5, "disagree": 0}, "on_each_pair's_order": {"agree": 10, "disagree": 0}, "mean_difference": 0.08, "mean_absolute_difference_as_percent_of_the_mean_size": 1.5, "mean_absolute_difference_in_changes_between_members_as_percent_of_their_mean_size": 4.2}, "RPBE against r²SCAN+rVV10": {"on_each_member's_sign": {"agree": 5, "disagree": 0}, "on_each_pair's_order": {"agree": 9, "disagree": 1}, "mean_difference": -1.48, "mean_absolute_difference_as_percent_of_the_mean_size": 25.7, "mean_absolute_difference_in_changes_between_members_as_percent_of_their_mean_size": 48.4}}}, {"quantity": "the energy of the whole removal from the bulk crystal, in eV", "methods_and_checks": ["A model of a step in thermal atomic layer etching. Materials and reagents are varied systematically, so this pair needn't be a known or workable etch. Each value is the energy of its equation's right side less the left, so a large positive one is a very unfavourable step. What isn't in square brackets is a gas. Each gas is the one written molecule, though some would condense or form dimers, as those of Al and Ga do strongly. Plane-wave PAW DFT, with no zero-point terms. Learned potentials proposed the structures, r²SCAN+rVV10 converged them, and any other method is a single point on those. RPBE has no dispersion term, so can put a state that dispersion binds, as it does a large adsorbed molecule, far too high. This sort missed our check against the temperatures at which chlorosilanes and TiCl₄ begin to etch fluoride powders, which tests only an order. Over 17 cases, the energy of an atom's whole removal from one flat face in r²SCAN+rVV10 put 28 of 38 like pairs (74%) in the measured order, where the mark was 75% and chance gives 50%. Those cases rest on seven slabs, and no other ligand or sort of surface was tested. With two or more ligands on the atom, one search alone can miss a far lower form. "], "members": [{"member": "BaF₂", "note": "[Ba's share of the crystal] + CH₃OH → BaF(OCH₃) + HF.", "r²SCAN+rVV10": 4.8, "HSE06-D3(BJ)": 4.74, "rev-vdW-DF2": 4.41, "RPBE": 3.55, "ωB97M-V": 4.89}, {"member": "CaF₂", "note": "[Ca's share of the crystal] + CH₃OH → CaF(OCH₃) + HF.", "r²SCAN+rVV10": 5.28, "HSE06-D3(BJ)": 5.2, "rev-vdW-DF2": 4.77, "RPBE": 3.88, "ωB97M-V": 5.25}, {"member": "CdF₂", "note": "[Cd's share of the crystal] + CH₃OH → CdF(OCH₃) + HF.", "r²SCAN+rVV10": 3.7, "HSE06-D3(BJ)": 3.34, "rev-vdW-DF2": 2.87, "RPBE": 1.92, "ωB97M-V": 3.64}, {"member": "PbF₂", "note": "[Pb's share of the crystal] + CH₃OH → PbF(OCH₃) + HF. Its own record lists a doubt.", "r²SCAN+rVV10": 3.01, "HSE06-D3(BJ)": 2.89, "rev-vdW-DF2": 2.68, "RPBE": 1.89, "ωB97M-V": 2.98}, {"member": "SrF₂", "note": "[Sr's share of the crystal] + CH₃OH → SrF(OCH₃) + HF.", "r²SCAN+rVV10": 5.35, "HSE06-D3(BJ)": 5.26, "rev-vdW-DF2": 4.89, "RPBE": 4.02, "ωB97M-V": 5.34}], "agreement": {"margin": 0.03, "all methods but RPBE": {"on_each_member's_sign": {"agree": 5, "disagree": 0}, "on_each_pair's_order": {"agree": 10, "disagree": 0}}, "all methods": {"on_each_member's_sign": {"agree": 5, "disagree": 0}, "on_each_pair's_order": {"agree": 9, "disagree": 0, "too_close_to_tell": 1}}, "HSE06-D3(BJ) against r²SCAN+rVV10": {"on_each_member's_sign": {"agree": 5, "disagree": 0}, "on_each_pair's_order": {"agree": 10, "disagree": 0}, "mean_difference": -0.142, "mean_absolute_difference_as_percent_of_the_mean_size": 3.2, "mean_absolute_difference_in_changes_between_members_as_percent_of_their_mean_size": 10.2}, "rev-vdW-DF2 against r²SCAN+rVV10": {"on_each_member's_sign": {"agree": 5, "disagree": 0}, "on_each_pair's_order": {"agree": 10, "disagree": 0}, "mean_difference": -0.504, "mean_absolute_difference_as_percent_of_the_mean_size": 11.4, "mean_absolute_difference_in_changes_between_members_as_percent_of_their_mean_size": 17.9}, "ωB97M-V against r²SCAN+rVV10": {"on_each_member's_sign": {"agree": 5, "disagree": 0}, "on_each_pair's_order": {"agree": 10, "disagree": 0}, "mean_difference": -0.008, "mean_absolute_difference_as_percent_of_the_mean_size": 1.0, "mean_absolute_difference_in_changes_between_members_as_percent_of_their_mean_size": 5.1}, "RPBE against r²SCAN+rVV10": {"on_each_member's_sign": {"agree": 5, "disagree": 0}, "on_each_pair's_order": {"agree": 9, "disagree": 0, "too_close_to_tell": 1}, "mean_difference": -1.38, "mean_absolute_difference_as_percent_of_the_mean_size": 31.1, "mean_absolute_difference_in_changes_between_members_as_percent_of_their_mean_size": 23.5}}}, {"quantity": "the energy to take up the last ligand from another reagent, in eV", "methods_and_checks": ["A model of a step in thermal atomic layer etching. Materials and reagents are varied systematically, so this pair needn't be a known or workable etch. Each value is the energy of its equation's right side less the left, so a large positive one is a very unfavourable step. What isn't in square brackets is a gas. Each gas is the one written molecule, though some would condense or form dimers, as those of Al and Ga do strongly. Plane-wave PAW DFT, with no zero-point terms. Learned potentials proposed the structures, r²SCAN+rVV10 converged them, and any other method is a single point on those. RPBE has no dispersion term, so can put a state that dispersion binds, as it does a large adsorbed molecule, far too high. This sort missed our check against the temperatures at which chlorosilanes and TiCl₄ begin to etch fluoride powders, which tests only an order. Over 17 cases, the energy of an atom's whole removal from one flat face in r²SCAN+rVV10 put 28 of 38 like pairs (74%) in the measured order, where the mark was 75% and chance gives 50%. Those cases rest on seven slabs, and no other ligand or sort of surface was tested. With two or more ligands on the atom, one search alone can miss a far lower form. "], "members": [{"member": "BaF₂", "note": "[surface] + Si(CH₃)₃(OCH₃) → [Ba with 1 OCH₃] + SiF(CH₃)₃.", "r²SCAN+rVV10": 0.36, "HSE06-D3(BJ)": 0.3, "rev-vdW-DF2": 0.36, "RPBE": 0.41, "ωB97M-V": 0.39}, {"member": "CaF₂", "note": "[surface] + Si(CH₃)₃(OCH₃) → [Ca with 1 OCH₃] + SiF(CH₃)₃.", "r²SCAN+rVV10": 0.28, "HSE06-D3(BJ)": 0.2, "rev-vdW-DF2": 0.25, "RPBE": 0.28, "ωB97M-V": 0.28}, {"member": "CdF₂", "note": "[surface] + Si(CH₃)₃(OCH₃) → [Cd with 1 OCH₃] + SiF(CH₃)₃. By a learned potential, the surface with 1 OCH₃ on its Cd atom and 1 F fewer is metastable by about 0.7 eV.", "r²SCAN+rVV10": -0.25, "HSE06-D3(BJ)": -0.26, "rev-vdW-DF2": -0.3, "RPBE": -0.17, "ωB97M-V": -0.21}, {"member": "PbF₂", "note": "[surface] + Si(CH₃)₃(OCH₃) → [Pb with 1 OCH₃] + SiF(CH₃)₃. With 1 OCH₃, 1 of the surface's own F has gone to a new site, and that state's energy includes this, on which the methods can differ much. With a first anionic ligand this site rebuilds locally, which in three cases gained only 0.1 to 0.2 eV in r²SCAN+rVV10. The other methods probably differ mostly over that, and not over the exchange. The vacancy rebuilds likewise. The whole face can rebuild to a lower form. Its own record lists a doubt.", "r²SCAN+rVV10": -0.03, "HSE06-D3(BJ)": 0.34, "rev-vdW-DF2": 0.59, "RPBE": 1.29, "ωB97M-V": 0.05}, {"member": "SrF₂", "note": "[surface] + Si(CH₃)₃(OCH₃) → [Sr with 1 OCH₃] + SiF(CH₃)₃.", "r²SCAN+rVV10": 0.35, "HSE06-D3(BJ)": 0.28, "rev-vdW-DF2": 0.34, "RPBE": 0.39, "ωB97M-V": 0.36}], "agreement": {"margin": 0.03, "all methods but RPBE": {"on_each_member's_sign": {"agree": 4, "disagree": 0, "too_close_to_tell": 1}, "on_each_pair's_order": {"agree": 6, "disagree": 3, "too_close_to_tell": 1}}, "all methods": {"on_each_member's_sign": {"agree": 4, "disagree": 0, "too_close_to_tell": 1}, "on_each_pair's_order": {"agree": 6, "disagree": 3, "too_close_to_tell": 1}}, "HSE06-D3(BJ) against r²SCAN+rVV10": {"on_each_member's_sign": {"agree": 4, "disagree": 0, "too_close_to_tell": 1}, "on_each_pair's_order": {"agree": 6, "disagree": 3, "too_close_to_tell": 1}, "mean_difference": 0.03, "mean_absolute_difference_as_percent_of_the_mean_size": 46.5, "mean_absolute_difference_in_changes_between_members_as_percent_of_their_mean_size": 60.0}, "rev-vdW-DF2 against r²SCAN+rVV10": {"on_each_member's_sign": {"agree": 4, "disagree": 0, "too_close_to_tell": 1}, "on_each_pair's_order": {"agree": 6, "disagree": 3, "too_close_to_tell": 1}, "mean_difference": 0.106, "mean_absolute_difference_as_percent_of_the_mean_size": 55.9, "mean_absolute_difference_in_changes_between_members_as_percent_of_their_mean_size": 85.6}, "ωB97M-V against r²SCAN+rVV10": {"on_each_member's_sign": {"agree": 4, "disagree": 0, "too_close_to_tell": 1}, "on_each_pair's_order": {"agree": 9, "disagree": 0, "too_close_to_tell": 1}, "mean_difference": 0.032, "mean_absolute_difference_as_percent_of_the_mean_size": 12.6, "mean_absolute_difference_in_changes_between_members_as_percent_of_their_mean_size": 11.9}, "RPBE against r²SCAN+rVV10": {"on_each_member's_sign": {"agree": 4, "disagree": 0, "too_close_to_tell": 1}, "on_each_pair's_order": {"agree": 6, "disagree": 3, "too_close_to_tell": 1}, "mean_difference": 0.298, "mean_absolute_difference_as_percent_of_the_mean_size": 117.3, "mean_absolute_difference_in_changes_between_members_as_percent_of_their_mean_size": 167.5}}}, {"quantity": "the energy of the whole removal from this site by that reagent, in eV", "methods_and_checks": ["A model of a step in thermal atomic layer etching. Materials and reagents are varied systematically, so this pair needn't be a known or workable etch. Each value is the energy of its equation's right side less the left, so a large positive one is a very unfavourable step. What isn't in square brackets is a gas. Each gas is the one written molecule, though some would condense or form dimers, as those of Al and Ga do strongly. Plane-wave PAW DFT, with no zero-point terms. Learned potentials proposed the structures, r²SCAN+rVV10 converged them, and any other method is a single point on those. RPBE has no dispersion term, so can put a state that dispersion binds, as it does a large adsorbed molecule, far too high. This sort missed our check against the temperatures at which chlorosilanes and TiCl₄ begin to etch fluoride powders, which tests only an order. Over 17 cases, the energy of an atom's whole removal from one flat face in r²SCAN+rVV10 put 28 of 38 like pairs (74%) in the measured order, where the mark was 75% and chance gives 50%. Those cases rest on seven slabs, and no other ligand or sort of surface was tested. With two or more ligands on the atom, one search alone can miss a far lower form. "], "members": [{"member": "BaF₂", "note": "[surface] + Si(CH₃)₃(OCH₃) → [vacancy] + BaF(OCH₃) + SiF(CH₃)₃.", "r²SCAN+rVV10": 6.2, "HSE06-D3(BJ)": 6.08, "rev-vdW-DF2": 5.72, "RPBE": 4.45, "ωB97M-V": 6.42}, {"member": "CaF₂", "note": "[surface] + Si(CH₃)₃(OCH₃) → [vacancy] + CaF(OCH₃) + SiF(CH₃)₃.", "r²SCAN+rVV10": 6.67, "HSE06-D3(BJ)": 6.58, "rev-vdW-DF2": 6.06, "RPBE": 4.82, "ωB97M-V": 6.79}, {"member": "CdF₂", "note": "[surface] + Si(CH₃)₃(OCH₃) → [vacancy] + CdF(OCH₃) + SiF(CH₃)₃.", "r²SCAN+rVV10": 4.63, "HSE06-D3(BJ)": 4.1, "rev-vdW-DF2": 3.62, "RPBE": 2.22, "ωB97M-V": 4.64}, {"member": "PbF₂", "note": "[surface] + Si(CH₃)₃(OCH₃) → [vacancy] + PbF(OCH₃) + SiF(CH₃)₃. With a first anionic ligand this site rebuilds locally, which in three cases gained only 0.1 to 0.2 eV in r²SCAN+rVV10. The other methods probably differ mostly over that, and not over the exchange. The vacancy rebuilds likewise. The whole face can rebuild to a lower form. Its own record lists a doubt.", "r²SCAN+rVV10": 2.73, "HSE06-D3(BJ)": 3.12, "rev-vdW-DF2": 3.21, "RPBE": 2.81, "ωB97M-V": 2.84}, {"member": "SrF₂", "note": "[surface] + Si(CH₃)₃(OCH₃) → [vacancy] + SrF(OCH₃) + SiF(CH₃)₃.", "r²SCAN+rVV10": 6.96, "HSE06-D3(BJ)": 6.82, "rev-vdW-DF2": 6.41, "RPBE": 5.17, "ωB97M-V": 7.06}], "agreement": {"margin": 0.03, "all methods but RPBE": {"on_each_member's_sign": {"agree": 5, "disagree": 0}, "on_each_pair's_order": {"agree": 10, "disagree": 0}}, "all methods": {"on_each_member's_sign": {"agree": 5, "disagree": 0}, "on_each_pair's_order": {"agree": 9, "disagree": 1}}, "HSE06-D3(BJ) against r²SCAN+rVV10": {"on_each_member's_sign": {"agree": 5, "disagree": 0}, "on_each_pair's_order": {"agree": 10, "disagree": 0}, "mean_difference": -0.098, "mean_absolute_difference_as_percent_of_the_mean_size": 4.7, "mean_absolute_difference_in_changes_between_members_as_percent_of_their_mean_size": 18.0}, "rev-vdW-DF2 against r²SCAN+rVV10": {"on_each_member's_sign": {"agree": 5, "disagree": 0}, "on_each_pair's_order": {"agree": 10, "disagree": 0}, "mean_difference": -0.434, "mean_absolute_difference_as_percent_of_the_mean_size": 11.5, "mean_absolute_difference_in_changes_between_members_as_percent_of_their_mean_size": 29.6}, "ωB97M-V against r²SCAN+rVV10": {"on_each_member's_sign": {"agree": 5, "disagree": 0}, "on_each_pair's_order": {"agree": 10, "disagree": 0}, "mean_difference": 0.112, "mean_absolute_difference_as_percent_of_the_mean_size": 2.1, "mean_absolute_difference_in_changes_between_members_as_percent_of_their_mean_size": 4.2}, "RPBE against r²SCAN+rVV10": {"on_each_member's_sign": {"agree": 5, "disagree": 0}, "on_each_pair's_order": {"agree": 9, "disagree": 1}, "mean_difference": -1.54, "mean_absolute_difference_as_percent_of_the_mean_size": 29.0, "mean_absolute_difference_in_changes_between_members_as_percent_of_their_mean_size": 48.4}}}]}